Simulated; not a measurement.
{"formula": "C2H6MgO6", "space_group": "Pbca", "property": "band gap", "method": {"name": "HSE06, without phonons or spin–orbit coupling, but for the values that name the coupling", "program": "dft"}, "values": {"band_gap_eV": 6.93, "gap_type": "direct", "valence_top_at": "Γ", "conduction_bottom_at": "Γ", "least_direct_gap_eV": 6.93, "band_gap_with_spin_orbit_eV": 6.93}, "structure": {"cell": {"a": 7.104, "b": 8.652, "c": 8.446}, "sites": [["Mg", "4a", 0, 0, 0], ["H", "8c", 0.0829, 0.1703, 0.314], ["H", "8c", 0.1409, 0.0054, 0.6218], ["H", "8c", 0.1506, 0.6179, 0.9834], ["C", "8c", 0.0206, 0.2414, 0.7358], ["O", "8c", 0.0191, 0.1032, 0.7826], ["O", "8c", 0.0429, 0.7167, 0.3963], ["O", "8c", 0.2158, 0.5297, 0.032]], "relaxed_in": "r²SCAN+rVV10", "starting_structure": "a calculated one from the Materials Project"}, "ground_state": {"method": "r²SCAN+rVV10", "program": "dft", "energy_above_hull_meV_per_atom": 76, "band_gap_eV": 5.53, "magnetic_order": "none"}, "notes_on_the_results": {"notes": ["Spin–orbit coupling doesn't change the gap in r²SCAN on this structure, and so is taken not to change HSE06's."], "on_the_method": {"known_error": "In our tests on 19 crystals other than halides to which it gave over 6 eV, HSE06 missed the measured gap, mostly an edge of absorption, by 0.65 eV on average, and was usually too narrow."}}, "run_times": {"this_property": ["HSE06 single point with band energies (60 atoms, 3×3×3 k-mesh, bands at 7 k-points): 48 s on 16 vCPUs (AMD EPYC).", "r²SCAN single point (60 atoms, 16 k-points): 18 s on 4 vCPUs (AMD EPYC).", "r²SCAN single point (60 atoms, 72 k-points): 12 s on 16 vCPUs (AMD EPYC).", "r²SCAN single point with band energies, 2 runs (60 atoms, 16 k-points): 10 s (bands at 11 k-points) and 19 s (bands at 60 k-points) on 16 vCPUs (AMD EPYC).", "r²SCAN+SOC single point with band energies (60 atoms, 16 k-points, with a search for the band edges over many further k-points): 22 s on 16 vCPUs (AMD EPYC).", "Together these used 31 vCPU-minutes.", "Of these, the runs added for a study of the band edges with spin–orbit coupling (methods run: r²SCAN, r²SCAN+SOC) used 18 vCPU-minutes.", "A calculation may also rest on runs that weren't added for it."]}}